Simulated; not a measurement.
{"subject": "2H-MoS₂ with Nb on 4.17% of the Mo sites (7.7×10²⁰ cm⁻³)", "series": ["Dopants on 4.17% of the Mo sites of 2H-MoS₂ (7.7×10²⁰ cm⁻³)", "Nb on Mo in 2H-MoS₂"], "host": {"name": "2H-MoS₂", "space_group": "P6_3/mmc", "conventional_vectors_ang": {"a": [3.173, 0.0, 0.0], "b": [-1.587, 2.748, 0.0], "c": [0.0, 0.0, 12.436]}, "about": "Its lattice was relaxed beforehand in our DFT code, with r²SCAN+rVV10. It's the bulk layered crystal, and not a monolayer. Where the cell has several layers, only one holds a dopant.", "conduction_edge_at": "0.53 of the way from Γ to K", "valence_edge_at": "Γ"}, "cell": {"about": "One neutral dopant in a periodic cell with the undoped lattice, so the dopants form an ordered array, all of them substitutional, with no pairs, clusters or compensating defects. It doesn't show whether so much can be dissolved, or how much of it would be active in a real sample. In particular, one neutral dopant can't form a negative DX centre by taking another's electron.", "formula": "Mo23S48Nb", "nearest_dopants_apart_ang": 11.0, "vectors_ang": [[0.0, 10.992, 0.0], [-9.52, 5.496, 0.0], [0.0, 0.0, 12.436]]}, "structure": {"method": "r²SCAN+rVV10 in VASP 6.6.1 (our patched build), on a k-mesh of 3×3×3, through Γ, with our own optimiser. PBEsol first relaxed 6 starts with no symmetry in a cell of 72 atoms: the dopant on its site, with its neighbours moved out or in, with a bond broken in either of two ways, and shaken. r²SCAN+rVV10 then relaxed the lowest few there, each with the symmetry that it nearly had, and the best once more with no symmetry and a bond stretched. A form with less symmetry is taken only if it's lower by about 0.03 eV. In r²SCAN+rVV10, a dopant whose valence differs from the replaced atom's began with a moment, and unless one is given lost it, or was lower without it. A hybrid's own relaxation, which wasn't run, might trap a carrier that this leaves free.", "site": "Mo site, beside 6 S", "point_group": "-6m2", "keeps_the_site's_symmetry": true, "dopant's_move_ang": 0.0, "bonds_ang": ["S 2.443", "S 2.443", "S 2.443", "S 2.443", "S 2.443", "S 2.443"], "the_replaced_atom's_bonds_ang": ["S 2.405", "S 2.405", "S 2.405", "S 2.405", "S 2.405", "S 2.405"], "atoms_near_the_dopant_ang": ["Nb 0.000 0.000 0.000", "S 0.000 1.871 1.571", "S 0.000 1.871 -1.571", "S -1.621 -0.936 1.571", "S -1.621 -0.936 -1.571", "S 1.621 -0.936 1.571", "S 1.621 -0.936 -1.571", "Mo -1.588 2.766 0.000", "Mo 3.190 -0.007 0.000", "Mo 1.589 2.766 0.000", "Mo -1.601 -2.759 0.000", "Mo -3.190 -0.007 0.000", "Mo 1.601 -2.759 0.000", "S 3.167 1.829 1.551", "S 3.167 1.829 -1.551", "S 0.000 -3.657 1.551", "S 0.000 -3.657 -1.551", "S -3.167 1.829 1.551", "S -3.167 1.829 -1.551"]}, "lattice_strain": {"method": "r²SCAN+rVV10 in VASP 6.6.1 (our patched build): the doped cell's stress, less the undoped cell's and corrected for the plane waves' cutoff and the forces left on its atoms, over the host's stiffness. This is the strain that would free the cell, to first order, averaged over the dopant's orientations. It includes the free carriers' own effect. The bands below are at the undoped lattice, and the gap's further change is the undoped host's under this strain, in r²SCAN+rVV10.", "known_error": "Against measured lattices, for 17 dopants in Si, Ge, diamond, GaAs, GaSb and two oxides, the median error in the strain over the dopants' density was 0.25 Å³, or 9%, with every sign right, which passed our check. In those oxides, Nb's in SrTiO₃ was 1% too large, and Sn's in In₂O₃ 37% too small. It has no layered host.", "mean_linear_strain_percent": -0.059, "by_axis_percent": {"across c": 0.338, "along c": -0.853}, "linear_strain_over_the_dopants'_density_ang3": -0.77, "gap's_further_change_eV": -0.052}, "bands": {"method": "Each method is a self-consistent run in VASP 6.6.1 (our patched build) on the structure above, with a Gaussian smearing of 0.08 eV and no spin–orbit coupling. Our own script unfolds its orbitals by projecting them on the host's Bloch states. A doped cell's band edge is where most of the weight of the host's edge state has gone, so the dopant's own states may lie in the gap beyond it. Where the dopant splits degenerate states, an edge or valley is the mean of those that fold onto one k-point of the cell. Changes are from the same cell with no dopant, and an edge's own shift is against the mean potential at the cores of the host's atoms beyond the dopant's neighbours. A share on an atom is that of the weight within all the atoms' spheres. Carriers count as free where over half of their orbital (or 35%, if that gives a whole number of them) lies on the host's few states nearest the edge, or nearly all on its nearest dozen, and the edge itself holds some. Two filled orbitals that share one such state evenly count as one. The plane waves reach 330 eV, with the PAW files Mo_sv, Nb_sv and S_GW. The undoped host's Fermi surface for that many carriers comes from fine k-meshes of its primitive cell, in the same method, at 0 K, and gives the rigid bands' values. The unfolded band's shift and slope at 2 pairs of k-points then give the values with the dopant, and those with the same carriers in a uniform background in its place. Those points lie away from the array's Bragg planes, on HSE06's surface for the nearest of 0.5, 1, 2 or 3 carriers in the cell. An ordered array also slows an orbital just by mixing in the host's states that it folds nearby, as a random alloy wouldn't. So the slope is divided by that which the same mixture of up to 14 of the nearest would have in the rigid bands. The Fermi level and the edges keep the array's repulsion between those states, except among nearly level ones, whose mean is taken. The optical mass is ne²/ε₀ωp², with ωp unscreened, so a measured plasma edge lies lower by about √ε∞. It has no enhancement by phonons. None of these functionals has the carriers' dynamical screening, which narrows a real doped crystal's gap, and only the hybrid has part of their exchange. The array folds host states near the valence edge onto each other, and the dopant's self-consistent potential mixes them. The scattering potential is the root-mean-square matrix element between those that first become nearly level, about 0.62 eV from the edge and 0.66 Å⁻¹ apart, times the cell's volume. Where a second band is nearly level at the same wavevector, the mean includes the element with it too, which may be zero by symmetry. In the Born approximation the rate of scattering between them goes as its square. It isn't a mobility, and says nothing of scattering between other states. It's left out where the dopant mixes them strongly with further levels.", "known_error": "The masses missed our check against measured plasma energies: for 10 pairs of host and dopant, HSE06's median error was 32%, and the meta-GGAs' 19 to 34%. In HSE06, Mo in In₂O₃ got no mass, and counts as a miss. P in Ge was within 1%, Sn in In₂O₃ about 10% too light, C in GaAs 45% too heavy, and Nb in SrTiO₃ 65% too light. Two labs' masses for Al in ZnO themselves differ by a factor of 1.8. The rise of the absorption edge, or of the Fermi level over the valence edge, missed our check: for 10 donors in oxides and GaN, HSE06's was always above the measured one, by a median of 0.24 eV, or 82%, and the meta-GGAs' by 0.23 to 0.29 eV. It had the right order in 39 of the 41 pairs of one lab's samples that differ by over 0.05 eV. The gap's narrowing by carriers missed our check: for Si in β-Ga₂O₃ and Zn in GaAs, HSE06 gave only about 12% of that inferred from measurements, and the meta-GGAs about 5%. In our tests on F in ZnO and Al in Si, a cutoff of 620 eV with finer grids moved the meta-GGAs' change of gap, Fermi level and mass by at most 1%. For Al in 54 atoms of Si, a finer k-mesh moved HSE06's by 3%, 1% and under 1%. The array's shape matters. For 147 dopants in two shapes of cell, scaled to one concentration, r²SCAN's change of gap differed by a median of 0.012 eV (28% of it), and for one in ten by over 0.04 eV, or more than its own size. Between two shapes of cell, for 120 donors and acceptors in r²SCAN, the dopant's effect on the Fermi level differed by a median of 0.006 eV (2% of its depth), and for one in ten by over 0.04 eV (9%). Its effect on the mass differed by under 4% of the mass for nine in ten. ", "HSE06, a screened hybrid": {"k_mesh": "2×2×2, shifted off Γ", "spin": "It was run without spin.", "outcome": "Each dopant gives 1 free hole to the host's valence band, or 7.7×10²⁰ cm⁻³.", "undoped_gap_eV": 1.489, "gap_change_eV": -0.108, "conduction_edge": {"shift_eV": 0.036, "weight_kept_percent": 97, "on_the_dopant_percent": 0.4}, "valence_edge": {"shift_eV": 0.143, "weight_kept_percent": 96, "on_the_dopant_percent": 3.0}, "next_valleys": [{"band": "conduction", "at": "K", "from_the_edge_when_undoped_eV": 0.001, "change_eV": 0.027}], "free_holes": {"with_the_dopant": {"fermi_level_below_the_valence_edge_eV": 0.397, "fermi_level_below_the_conduction_edge_eV": 1.779, "optical_mass_in_electron_masses": 0.778, "unscreened_plasma_energy_eV": 1.17}, "undoped_in_a_uniform_background": {"gap_change_eV": -0.056, "fermi_level_below_the_valence_edge_eV": 0.426, "optical_mass_in_electron_masses": 0.757, "unscreened_plasma_energy_eV": 1.18}, "undoped_with_rigid_bands": {"fermi_level_below_the_valence_edge_eV": 0.408, "optical_mass_in_electron_masses": 0.785, "optical_mass_by_axis": {"across c": 0.731, "along c": 0.919}, "unscreened_plasma_energy_eV": 1.16, "states_at_the_fermi_level_per_eV_cm3": 3.2e+21}}, "band_at_the_fermi_surface": {"slope_over_the_undoped_band's": 1.01, "at_each_pair_of_k_points": [1.0, 1.01], "with_only_the_seven_nearest_put_down_to_the_array": 0.98, "with_the_array's_own_slowing": 0.92, "weight_kept_percent": 88, "on_the_dopant_percent": 5.7, "mostly_in_its_shell": "d", "on_the_replaced_atom_when_undoped_percent": 2.9}, "scattering_potential_for_holes_eV_ang3": 100.0}, "r²SCAN, a meta-GGA": {"k_mesh": "5×5×5, through Γ", "spin": "It was run without spin.", "outcome": "Each dopant gives 1 free hole to the host's valence band, or 7.7×10²⁰ cm⁻³.", "undoped_gap_eV": 1.03, "gap_change_eV": -0.042, "conduction_edge": {"shift_eV": 0.033, "weight_kept_percent": 97, "on_the_dopant_percent": 0.4}, "valence_edge": {"shift_eV": 0.074, "weight_kept_percent": 97, "on_the_dopant_percent": 2.8}, "next_valleys": [{"band": "conduction", "at": "K", "from_the_edge_when_undoped_eV": 0.064, "change_eV": 0.025}], "free_holes": {"with_the_dopant": {"fermi_level_below_the_valence_edge_eV": 0.358, "fermi_level_below_the_conduction_edge_eV": 1.346, "optical_mass_in_electron_masses": 0.865, "unscreened_plasma_energy_eV": 1.11}, "undoped_in_a_uniform_background": {"gap_change_eV": 0.009, "fermi_level_below_the_valence_edge_eV": 0.38, "optical_mass_in_electron_masses": 0.842, "unscreened_plasma_energy_eV": 1.12}, "undoped_with_rigid_bands": {"fermi_level_below_the_valence_edge_eV": 0.382, "optical_mass_in_electron_masses": 0.839, "optical_mass_by_axis": {"across c": 0.78, "along c": 0.989}, "unscreened_plasma_energy_eV": 1.12, "states_at_the_fermi_level_per_eV_cm3": 3.4e+21}, "rigid_bands'_change_with_spin_orbit_coupling": {"fermi_level's_depth_eV": 0.0, "optical_mass_percent": 0}}, "band_at_the_fermi_surface": {"slope_over_the_undoped_band's": 0.97, "at_each_pair_of_k_points": [0.97, 0.97], "with_only_the_seven_nearest_put_down_to_the_array": 0.95, "with_the_array's_own_slowing": 0.9, "weight_kept_percent": 89, "on_the_dopant_percent": 5.3, "mostly_in_its_shell": "d", "on_the_replaced_atom_when_undoped_percent": 2.9}, "scattering_potential_for_holes_eV_ang3": 81.0}, "TASK, a meta-GGA made for band gaps": {"k_mesh": "5×5×5, through Γ", "spin": "It was run without spin.", "outcome": "Each dopant gives 1 free hole to the host's valence band, or 7.7×10²⁰ cm⁻³.", "undoped_gap_eV": 1.225, "gap_change_eV": -0.056, "conduction_edge": {"shift_eV": 0.028, "weight_kept_percent": 95, "on_the_dopant_percent": 0.3}, "valence_edge": {"shift_eV": 0.084, "weight_kept_percent": 96, "on_the_dopant_percent": 2.9}, "next_valleys": [{"band": "conduction", "at": "K", "from_the_edge_when_undoped_eV": -0.072, "change_eV": 0.033}], "free_holes": {"with_the_dopant": {"fermi_level_below_the_valence_edge_eV": 0.372, "fermi_level_below_the_conduction_edge_eV": 1.542, "optical_mass_in_electron_masses": 0.83, "unscreened_plasma_energy_eV": 1.13}, "undoped_in_a_uniform_background": {"gap_change_eV": 0.007, "fermi_level_below_the_valence_edge_eV": 0.399, "optical_mass_in_electron_masses": 0.806, "unscreened_plasma_energy_eV": 1.15}, "undoped_with_rigid_bands": {"fermi_level_below_the_valence_edge_eV": 0.4, "optical_mass_in_electron_masses": 0.804, "optical_mass_by_axis": {"across c": 0.747, "along c": 0.951}, "unscreened_plasma_energy_eV": 1.15, "states_at_the_fermi_level_per_eV_cm3": 3.2e+21}}, "band_at_the_fermi_surface": {"slope_over_the_undoped_band's": 0.97, "at_each_pair_of_k_points": [0.96, 0.97], "with_only_the_seven_nearest_put_down_to_the_array": 0.94, "with_the_array's_own_slowing": 0.89, "weight_kept_percent": 88, "on_the_dopant_percent": 5.5, "mostly_in_its_shell": "d", "on_the_replaced_atom_when_undoped_percent": 2.9}, "scattering_potential_for_holes_eV_ang3": 89.0, "notes": ["In this method the undoped conduction band has another state 0.07 eV further into the gap than the edge that is followed, and so a narrower gap than is given."]}, "LAK, a meta-GGA made for gaps and bonding": {"k_mesh": "5×5×5, through Γ", "spin": "It was run without spin.", "outcome": "Each dopant gives 1 free hole to the host's valence band, or 7.7×10²⁰ cm⁻³.", "undoped_gap_eV": 1.08, "gap_change_eV": -0.047, "conduction_edge": {"shift_eV": 0.034, "weight_kept_percent": 97, "on_the_dopant_percent": 0.4}, "valence_edge": {"shift_eV": 0.08, "weight_kept_percent": 96, "on_the_dopant_percent": 2.7}, "next_valleys": [{"band": "conduction", "at": "K", "from_the_edge_when_undoped_eV": 0.039, "change_eV": 0.026}], "free_holes": {"with_the_dopant": {"fermi_level_below_the_valence_edge_eV": 0.36, "fermi_level_below_the_conduction_edge_eV": 1.394, "optical_mass_in_electron_masses": 0.861, "unscreened_plasma_energy_eV": 1.11}, "undoped_in_a_uniform_background": {"gap_change_eV": 0.005, "fermi_level_below_the_valence_edge_eV": 0.385, "optical_mass_in_electron_masses": 0.836, "unscreened_plasma_energy_eV": 1.13}, "undoped_with_rigid_bands": {"fermi_level_below_the_valence_edge_eV": 0.386, "optical_mass_in_electron_masses": 0.834, "optical_mass_by_axis": {"across c": 0.78, "along c": 0.969}, "unscreened_plasma_energy_eV": 1.13, "states_at_the_fermi_level_per_eV_cm3": 3.3e+21}}, "band_at_the_fermi_surface": {"slope_over_the_undoped_band's": 0.97, "at_each_pair_of_k_points": [0.96, 0.97], "with_only_the_seven_nearest_put_down_to_the_array": 0.95, "with_the_array's_own_slowing": 0.89, "weight_kept_percent": 88, "on_the_dopant_percent": 5.3, "mostly_in_its_shell": "d", "on_the_replaced_atom_when_undoped_percent": 2.9}, "scattering_potential_for_holes_eV_ang3": 84.0}, "agreement": "The methods agree on the number of free carriers. At the undoped lattice the gap narrows in HSE06, r²SCAN, TASK and LAK. Against the rigid bands', the optical mass changes by no more than 8% in HSE06, r²SCAN, TASK and LAK."}, "run_times": ["PBEsol relaxation of a doped cell in VASP, 6 runs (72 atoms): 485 to 1,609 s each on 16 vCPUs (AMD EPYC).", "r²SCAN+rVV10 relaxation of a doped cell in VASP, 2 runs (72 atoms): 927 to 2,470 s each on 32 vCPUs (AMD EPYC, Intel Xeon).", "r²SCAN bands of the doped cell in VASP (72 atoms): 1,216 s on 32 vCPUs (AMD EPYC).", "r²SCAN+rVV10 stress of the doped cell in VASP (72 atoms): 1,996 s on 32 vCPUs (AMD EPYC).", "r²SCAN+rVV10 stress of the undoped cell in VASP (72 atoms): 1,546 s on 32 vCPUs (AMD EPYC).", "r²SCAN bands of the undoped cell in VASP (72 atoms): 1,146 s on 32 vCPUs (Intel Xeon).", "r²SCAN bands of the undoped cell with carriers in a uniform background in VASP (72 atoms): 1,047 s on 32 vCPUs (AMD EPYC).", "TASK bands of the doped cell in VASP (72 atoms): 1,431 s on 32 vCPUs (Intel Xeon).", "TASK bands of the undoped cell in VASP (72 atoms): 1,119 s on 32 vCPUs (AMD EPYC).", "TASK bands of the undoped cell with carriers in a uniform background in VASP (72 atoms): 1,542 s on 32 vCPUs (AMD EPYC).", "LAK bands of the doped cell in VASP (72 atoms): 1,182 s on 32 vCPUs (Intel Xeon).", "LAK bands of the undoped cell in VASP (72 atoms): 828 s on 32 vCPUs (AMD EPYC).", "LAK bands of the undoped cell with carriers in a uniform background in VASP (72 atoms): 1,079 s on 32 vCPUs (AMD EPYC).", "HSE06 bands of the doped cell in VASP (72 atoms): 6,779 s on 32 vCPUs (AMD EPYC).", "HSE06 bands of the undoped cell in VASP (72 atoms): 6,983 s on 32 vCPUs (AMD EPYC).", "HSE06 bands of the undoped cell with carriers in a uniform background in VASP (72 atoms): 7,673 s on 32 vCPUs (AMD EPYC)."]}